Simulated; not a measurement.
{"formula": "Cu3Ti2Ta2O12", "space_group": "C2/m", "property": "electric field gradients and quadrupole couplings", "method": {"name": "r²SCAN+U (U = 3 eV on Cu and 1.4 eV on Ti)", "program": "dft", "known_error": "In our tests on 74 crystals, none a known magnet or with a U, 83 quadrupole couplings lay typically 10% from the measured ones, but small ones can be far off, and in four salts with nearly degenerate d orbitals Fe's Mössbauer splittings were mostly 1.6 to 3 times too large."}, "notes": ["The gradients are for atoms at rest. Vzz is the tensor's principal value of largest size. A coupling is the size of eQVzz/h, for the isotope's tabulated quadrupole moment Q (Stone, IAEA, INDC(NDS)-0833, 2021). A site's number counts its element's sites in the structure's order.", "Spin–orbit coupling is left out, which can move the gradients at and beside Ta. In our tests it moved some heavy elements' by next to nothing, and Bi's in Bi₂Se₃ by over half.", "The gradients are those of the magnetic state, whose order, uneven filling of the orbitals or slight distortion can give a site a gradient or an asymmetry that the structure's symmetry forbids. Where it makes a site's atoms differ, the largest is given. An NQR line leaves out the hyperfine field of that order, which would split it.", "The remaining notes are on the crystal's structure and ground state.", "In our tests on ten oxides and oxychlorides of divalent Cu, the gap in r²SCAN with a U missed measured ones by 0.4 eV on average, and was from 1.0 too narrow to 0.4 too wide.", "r²SCAN+U can choose the wrong magnetic order, or give one to a crystal that really has none."], "caution": "Some of these results are doubtful; see the notes after them.", "structure": {"cell": {"a": 10.477, "b": 7.45, "c": 7.443, "beta": 134.71}, "sites": [["Cu", "2a", 0, 0, 0], ["Cu", "2b", 0, 0.5, 0], ["Cu", "2c", 0, 0, 0.5], ["Ti", "4e", 0.25, 0.25, 0], ["Ta", "4f", 0.25, 0.25, 0.5], ["O", "4i", 0.3146, 0, 0.0025], ["O", "4i", 0.3191, 0, 0.629], ["O", "8j", 0.0001, 0.1889, 0.6833], ["O", "8j", 0.189, 0.1833, 0.1889]], "relaxed_in": "r²SCAN+U (U = 3 eV on Cu and 1.4 eV on Ti)", "starting_structure": "a calculated one from the Materials Project"}, "values": {"sites": {"Cu1": {"Vzz_1e21_V_per_m2": -12.2, "asymmetry": 0.0, "Vzz_axis": "along c", "isotope": "63Cu", "quadrupole_coupling_size_MHz": 64.9, "highest_NQR_line_MHz": 32.4}, "Cu2": {"Vzz_1e21_V_per_m2": -11.8, "asymmetry": 0.05, "Vzz_axis": "along b", "isotope": "63Cu", "quadrupole_coupling_size_MHz": 62.9, "highest_NQR_line_MHz": 31.4}, "Cu3": {"Vzz_1e21_V_per_m2": -12.1, "asymmetry": 0.01, "Vzz_axis": "at 89° to its shortest bond (to O)", "isotope": "63Cu", "quadrupole_coupling_size_MHz": 64.2, "highest_NQR_line_MHz": 32.1}, "Ti": {"Vzz_1e21_V_per_m2": -1.25, "asymmetry": 0.74, "isotope": "49Ti", "quadrupole_coupling_size_MHz": 7.47, "highest_NQR_line_MHz": 1.51}, "Ta": {"Vzz_1e21_V_per_m2": -7.3, "asymmetry": 0.97, "isotope": "181Ta", "quadrupole_coupling_size_MHz": 560, "highest_NQR_line_MHz": 108}, "O1": {"Vzz_1e21_V_per_m2": -4.61, "asymmetry": 0.61, "isotope": "17O", "quadrupole_coupling_size_MHz": 2.85, "highest_NQR_line_MHz": 0.804}, "O2": {"Vzz_1e21_V_per_m2": -3.58, "asymmetry": 0.78, "isotope": "17O", "quadrupole_coupling_size_MHz": 2.21, "highest_NQR_line_MHz": 0.607}, "O3": {"Vzz_1e21_V_per_m2": -3.96, "asymmetry": 0.88, "isotope": "17O", "quadrupole_coupling_size_MHz": 2.45, "highest_NQR_line_MHz": 0.66}, "O4": {"Vzz_1e21_V_per_m2": -3.92, "asymmetry": 0.79, "isotope": "17O", "quadrupole_coupling_size_MHz": 2.43, "highest_NQR_line_MHz": 0.665}}}, "ground_state": {"method": "r²SCAN+U", "program": "dft", "energy_above_hull_meV_per_atom": 16, "magnetic_order": "antiferromagnetic"}, "notes_on_the_results": {"notes": ["By Löwdin's projections, Cu1's d orbitals hold 9.27 electrons, and dxy + dx²−y² − (dxz + dyz)/2 − dz² is −0.65, with z along the axis of Vzz; Cu2's d orbitals hold 9.27 electrons, and dxy + dx²−y² − (dxz + dyz)/2 − dz² is −0.65, with z along the axis of Vzz; Cu3's d orbitals hold 9.27 electrons, and dxy + dx²−y² − (dxz + dyz)/2 − dz² is −0.65, with z along the axis of Vzz. These counts move charge from anions to cations, so they compare only between sites with like neighbours, and to about 0.03 electron. A positive imbalance makes Vzz more positive, but uneven p orbitals, which aren't counted, often outweigh it.", "Where the asymmetry is near 1, Vzz's sign and axis say little.", "The remaining notes are on the crystal's structure and ground state.", "The electrons with a U may settle in several states, and this is the lowest that a search found in this cell."]}, "run_times": {"this_property": ["r²SCAN+U single point with electric field gradients (38 atoms, 96 k-points, spin-polarised): 55 s on 16 vCPUs (AMD EPYC).", "r²SCAN+U single point (38 atoms, 96 k-points, spin-polarised): 67 s on 16 vCPUs (AMD EPYC).", "Together these used 33 vCPU-minutes."]}}